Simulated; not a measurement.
{"formula": "SrAuZn2Al", "space_group": "I4mm", "property": "electric field gradients and quadrupole couplings", "method": {"name": "r²SCAN", "program": "dft", "known_error": "These runs use's own PAW data, which differ from the ground state's."}, "notes": ["The gradients are for atoms at rest. Vzz is the tensor's principal value of largest size. A coupling is the size of eQVzz/h, for the isotope's tabulated quadrupole moment Q (Stone, IAEA, INDC(NDS)-0833, 2021).", "Spin–orbit coupling is left out, which can move the gradients at and beside Au. In our tests it moved some heavy elements' by next to nothing, and Bi's in Bi₂Se₃ by over half."], "caution": "Some of these results are doubtful; see the notes after them.", "values": {"sites": {"Sr": {"Vzz_1e21_V_per_m2": 3.02, "asymmetry": 0.0, "isotope": "87Sr", "quadrupole_coupling_size_MHz": 22.3, "highest_NQR_line_MHz": 3.71}, "Au": {"Vzz_1e21_V_per_m2": -6.51, "asymmetry": 0.0, "Vzz_axis": "along c (towards a neighbouring Al)", "isotope": "197Au", "quadrupole_coupling_size_MHz": 86.1, "highest_NQR_line_MHz": 43.1}, "Zn": {"Vzz_1e21_V_per_m2": -1.28, "asymmetry": 0.01, "isotope": "67Zn", "quadrupole_coupling_size_MHz": 3.78, "highest_NQR_line_MHz": 1.13}, "Al": {"Vzz_1e21_V_per_m2": 0.21, "asymmetry": 0.0, "isotope": "27Al", "quadrupole_coupling_size_MHz": 0.762, "highest_NQR_line_MHz": 0.229}}}, "structure": {"cell": {"a": 4.472, "c": 10.516}, "sites": [["Sr", "2a", 0, 0, 0], ["Au", "2a", 0, 0, 0.3876], ["Zn", "4b", 0, 0.5, 0.25], ["Al", "2a", 0, 0, 0.6276]], "relaxed_in": "r²SCAN", "starting_structure": "a calculated one from the Open Quantum Materials Database"}, "ground_state": {"method": "r²SCAN", "program": "dft", "energy_above_hull_meV_per_atom": 64, "magnetic_order": "none"}, "notes_on_the_results": {"notes": ["By Löwdin's projections in the DFT code, Au's d orbitals hold 9.70 electrons, and dxy + dx²−y² − (dxz + dyz)/2 − dz² is +0.02, with z along the axis of Vzz. These counts move charge from anions to cations, so they compare only between sites with like neighbours, and to about 0.03 electron. A positive imbalance makes Vzz more positive, but uneven p orbitals, which aren't counted, often outweigh it.", "The gradient at Au is less sure than the known error says. Those of linear gold(I) were 11 to 38% too small, and those of square-planar gold(III) up to 1.9 mm/s off, most of all where the measured one is near zero.", "At Sr, Zn and Al, a coarser mesh of k-points may change the gradient by up to a quarter, or by 0.04 × 10²¹ V/m² where it is small."]}, "run_times": {"this_property": ["r²SCAN single point with electric field gradients (5 atoms, 3,888 k-points): 28 s on 4 vCPUs (Intel Xeon).", "r²SCAN single point with electric field gradients on a coarser k-mesh as a check (5 atoms, 1,728 k-points): 13 s on 4 vCPUs (Intel Xeon).", "r²SCAN single point (5 atoms, 864 k-points): 23 s on 4 vCPUs (AMD EPYC).", "Together these used 4.3 vCPU-minutes."]}}